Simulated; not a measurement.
{"formula": "La4RuGe3", "space_group": "Pmm2", "property": "altermagnetism and spin splitting", "method": {"name": "r²SCAN", "program": "dft", "known_error": "Its classing of a given order agreed with a second analysis for all 137 antiferromagnets in our tests, so it is as sure as the calculated order and structure."}, "notes": ["The remaining notes are on the crystal's structure and ground state.", "r²SCAN can give a metal moments that are too large, or that the real one lacks, and can choose the wrong order."], "caution": "The crystal's structure or ground state is in some doubt; see the notes after the results.", "values": {"is_altermagnet": false, "largest_spin_moment_within_a_sphere_μB": 0.16}, "structure": {"cell": {"a": 4.23, "b": 4.562, "c": 10.834}, "sites": [["La", "1a", 0, 0, 0], ["La", "1b", 0, 0.5, 0.4546], ["La", "1c", 0.5, 0, 0.687], ["La", "1d", 0.5, 0.5, 0.1877], ["Ru", "1a", 0, 0, 0.2209], ["Ge", "1b", 0, 0.5, 0.7524], ["Ge", "1c", 0.5, 0, 0.3839], ["Ge", "1d", 0.5, 0.5, 0.9019]], "relaxed_in": "r²SCAN", "starting_structure": "a calculated one from the Alexandria database"}, "ground_state": {"method": "r²SCAN", "program": "dft", "energy_above_hull_meV_per_atom": 109, "magnetic_order": "antiferromagnetic", "kind_of_order_is_decided_in_this_method": false}, "notes_on_the_results": {"notes": ["In the calculated order, spins are parallel out to 8.46 Å, and opposed in all of the La2–La3 pairs at 8.88 Å and in none of the La2–La2 pairs at 9.12 Å. An element's sites are numbered as they come in the structure. The real crystal's pattern can be another.", "It isn't an altermagnet, since a translation takes one spin's atoms to the other's, which makes the two spins' bands the same at every k-point. None of the orders that were searched is one.", "The remaining notes are on the crystal's structure and ground state.", "The crystal's relaxation moved far from the starting structure.", "The magnetic order is undecided, since the lowest states are too close to rank with confidence."]}}